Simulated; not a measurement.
{"property": "binding of a point defect to a dislocation", "host": "GaAs", "host_structure": "zinc-blende", "dislocation": "perfect 60° dislocation", "burgers_vector": "1/2⟨110⟩, 4.01 Å long", "line": "⟨110⟩", "glide_plane": "{111}", "core": "Ga core", "form": "glide set, with a 5/7 ring and a single period (rings as seen along the line)", "defect": "Ga vacancy", "series": ["Substitutes for Ga, and its vacancy, at the perfect 60° dislocation (Ga core) in GaAs, by defect", "Ga vacancy at the dislocations of GaAs, by dislocation"], "definition": "The defect's energy in the perfect crystal less that at its best place found at the core, each over the same cell without it, so that a positive value means attraction. The defect is defined by the atoms added and removed, and may take any shape. The main value has the Fermi level at the middle of each method's own gap, and on each side the charge that HSE06 makes stable there, among those found. The cores' own bands keep their filling.", "cell": "A periodic cell of 576 atoms, 16.0 Å long along the line, has two straight dislocations of opposite sign. Each lies 20 Å from the nearest other, and the cell was strained to cancel its mean stress, except along the line. They were begun undissociated, and the cell is too small for widely split partials. The two cores are chemically unlike, and can carry opposite charges, which shifts each one's electrostatic potential. One dislocation takes the defect.", "method": "Plane-wave PAW DFT in our DFT code, at 0 K, with no vibrations or spin–orbit coupling. Every run has a cutoff of 330 eV (the middle of its fade, and below the program's default for many elements), with our DFT code's larger frozen core for As, and Gaussian smearing of 0.01 eV. r²SCAN relaxed the structures, at its own lattice. The values in HSE06 and a dielectric-dependent r²SCAN hybrid (8.6% exact exchange, which is 1/ε∞ in r²SCAN) are single points on those. Each supercell's energy follows our DFT code's search for lower electronic states, magnetic ones included. The reference is a perfect supercell of 576 atoms with the same length along the line. Forces are under 0.02 eV/Å, at the k-point (¼, ¼, ¼). Charged cells have Kumagai and Oba's correction, with r²SCAN's static permittivity (a mean of 13.7), and the two cells are aligned by the potential at the atoms farthest from the cores. A charge counts only where our own test finds its carriers bound to the defect, and not spread through the cell or along a core. A carrier that only a hybrid's own relaxation would trap is missed.", "search": "At the core the learned potential PET-MAD made 56 relaxations, from unlike sites and from random leaps. At each charge of the main search another learned potential relaxed 36 starts. In 140 more in all, a neighbour had filled the vacancy. DFT relaxed 36 structures: the lowest of those and some sites picked for their strain or bonding, and at other charges its own lowest and some with a bond opened. The perfect crystal was searched likewise, with 22 in DFT.", "known_errors": "This kind of calculation missed its small check against measurements. In Si, r²SCAN binds neutral O 44% and neutral B 90% more strongly than measured, and neutral Au 53% more weakly, though measurements average over sites. A weaker check of sites, mostly against images of nitride alloys, passed with 9 of 10: in eight cases in GaN, AlN and diamond (four from one experiment) r²SCAN puts the solute on the observed side of the core, as its size alone would, and in GaN it picks the dislocation that gathers more Al, but not the one that gathers more Mg. Binding energies in other hosts, and the charge levels, are unchecked. In 15 repeats, a cell with 1.8 times the atoms changed r²SCAN's binding by 0.025 eV (3%) on average, and by up to 0.08 eV (20%) for a charged dopant in GaAs. In 5, a longer line changed it by 0.016 eV (1%) on average. In 29 random cases, two searches from different seeds, one twice as wide and neither with exchanges of atoms, gave main values within 0.05 eV in 25. For a vacancy and an interstitial in SiC they differed by 0.6 and 0.7 eV (19 and 66%). In 6 cases the energy at some charge differed by over 0.1 eV, so the other charges and the levels are less sure. On 67 bindings in 14 semiconductors, r²SCAN in VASP differed by 0.024 eV (2%) on average, and at most by 0.18 eV (43%), for Cu in InP. That leaves out five in which VASP ended in another spin state, and those in which it gave no value. In 58 tests of r²SCAN, PBEsol and RPBE on small cells, these settings gave forces within 0.5% of those at 600 eV with the default cores.", "doubts": ["A charged defect's binding here includes the electrostatic potential of a charged line, which depends on the distance to the other core, and in a real crystal on its screening."], "charge": {"at_the_core": -1, "in_the_perfect_crystal": -2}, "binding_energy_eV": {"r²SCAN": 2.29, "HSE06": 2.53, "dielectric-dependent r²SCAN hybrid": 2.41}, "agreement": "All find attraction. They span 0.24 eV, or 10% of their mean size.", "by_charge": {"+3": {"r²SCAN at the core": "leaves holes in a band", "r²SCAN in the perfect crystal": "1 As at 2.26 Å from the defect's middle, 0.0 μB"}, "+2": {"r²SCAN at the core": "not calculated", "r²SCAN in the perfect crystal": "1 As + 3 Ga at 2.26–2.69 Å from the defect's middle, 1.0 μB, and metastable, as freeing carriers to a band gains 0.21 eV"}, "+1": {"r²SCAN at the core": "2 As at 1.53–2.20 Å from the defect's middle, 0.0 μB", "r²SCAN in the perfect crystal": "2 Ga + 1 As at 2.00–2.32 Å from the defect's middle, 0.0 μB", "binding_eV": {"r²SCAN": 2.4, "HSE06": 2.41}}, "0": {"r²SCAN at the core": "2 As at 1.97–2.10 Å from the defect's middle, 1.0 μB", "r²SCAN in the perfect crystal": "4 As at 2.26–2.29 Å from the defect's middle, 3.0 μB", "binding_eV": {"r²SCAN": 2.57, "HSE06": 2.87}}, "−1": {"r²SCAN at the core": "2 As at 1.90–2.15 Å from the defect's middle, 0.0 μB", "r²SCAN in the perfect crystal": "4 As at 2.21–2.26 Å from the defect's middle, 0.0 μB", "binding_eV": {"r²SCAN": 2.47, "HSE06": 2.81}}, "−2": {"r²SCAN at the core": "2 As + 1 Ga at 1.88–2.19 Å from the defect's middle, 1.0 μB, and metastable, as freeing carriers to a band gains 0.12 eV", "r²SCAN in the perfect crystal": "4 As at 2.17–2.35 Å from the defect's middle, 1.0 μB"}, "−3": {"r²SCAN at the core": "2 As + 1 Ga at 1.93–2.19 Å from the defect's middle, 0.0 μB", "r²SCAN in the perfect crystal": "4 As at 2.18 Å from the defect's middle, 0.0 μB", "binding_eV": {"r²SCAN": 1.51, "HSE06": 1.61}}}, "charge_levels": {"about": "Transitions between the charges that count, in eV above the perfect crystal's valence edge, so with no shallow, hydrogen-like ones. HSE06 has only the charges that r²SCAN makes stable, or nearly so, in or near its gap, at the core or in the crystal. The core's are given only within the window in which the clean core stays neutral, as judged by the clean array's bands and by opening or forming a bond to trap two carriers, with like trials of one.", "r²SCAN": {"crystal's_gap": 0.96, "in_the_perfect_crystal": {"+1/−1": 0.19, "−1/−2": 0.3, "−2/−3": 0.53}, "window": [0.16, 0.72], "at_the_core": {"0/−1": 0.26}, "binding_eV_with_the_Fermi_level_at_the_window's_ends": [2.52, 1.86]}, "HSE06": {"crystal's_gap": 1.36, "in_the_perfect_crystal": {"+3/+1": 0.19, "+1/−2": 0.51, "−2/−3": 0.71}, "window": [0.17, 1.08], "at_the_core": {"+1/0": 0.34, "0/−1": 0.4}, "binding_eV_with_the_Fermi_level_at_the_window's_ends": [2.36, 1.75]}}, "by_place": {"about": "r²SCAN's binding at each unlike place that it relaxed, with the charge −3 there and in the perfect crystal. It leaves out 3 where the defect didn't hold that charge or the other dislocation changed, which may be lower. A vacancy that hopped has no volume here.", "columns": ["x from the core's middle (Å)", "y", "the clean site's volume (% over the crystal's)", "nearest atoms", "binding (eV)"], "rows": [[-0.2, 1.0, null, "2 As + 1 Ga at 1.93–2.19 Å from the defect's middle", 1.51], [-0.9, 0.6, null, "1 Ga + 3 As at 0.65–2.72 Å from the defect's middle", 1.23], [1.8, 0.8, -1.6, "3 As + 1 Ga at 2.17–2.73 Å from the defect's middle", 0.76], [-9.5, -9.4, 0.2, "4 As at 2.17–2.20 Å from the defect's middle", 0.0, "between the dislocations"]]}, "structures_in_r²SCAN": {"about": "Of the main states. Atoms are given in Å from the middle of the defect, with z along the line, and at the core y normal to {111}. The crystal's nearest neighbours are 2.45 Å apart.", "clean_core": {"period_ang": 4.01, "in_8.02_ang_of_line": {"rings_of_3_4_5_or_7_atoms": {"5": 2, "7": 6}, "atoms_without_their_four_usual_neighbours": {"Ga bonded to 2 As and 1 Ga": 2, "Ga bonded to 3 As and 1 Ga": 2}}, "shortest_and_longest_bonds_ang": {"Ga–As": [2.38, 2.65], "Ga–Ga": [2.42, 2.42]}, "least_and_greatest_bond_angle_deg": [93, 143]}, "at_the_core": {"ang_from_the_core's_middle": 1.0, "side": "the extra half-plane's (compressed)", "nearest_atoms": "2 As at 1.90–2.15 Å from the defect's middle", "moment_added_to_the_cell_muB": 0.0, "charge_correction_eV": 0.05, "atoms": ["As -1.57 -1.05 -0.21", "As -0.34 1.87 -1.02", "Ga 2.67 -0.09 0.67", "Ga -1.44 2.86 0.93", "Ga -3.13 -0.46 1.54", "Ga 1.73 3.03 -1.15", "As 3.18 -1.24 -1.38", "As 2.84 2.28 0.88", "Ga -1.37 -3.50 0.06", "As -0.40 2.19 3.05", "Ga -3.09 -0.43 -2.13", "Ga -0.05 0.07 -3.90", "Ga -0.03 0.01 4.02", "Ga 2.27 -0.14 -3.33", "As 3.17 -1.24 2.69", "As -3.65 1.97 1.34", "Ga -1.45 3.04 -2.79"]}, "in_the_perfect_crystal": {"nearest_atoms": "4 As at 2.17–2.35 Å from the defect's middle", "ang_off_its_site": 0.0, "host_atoms_that_moved_over_0.3_bonds": 0, "moment_added_to_the_cell_muB": 1.0, "charge_correction_eV": 0.22, "atoms": ["As -2.04 -0.75 0.03", "As 0.03 2.18 0.04", "As 1.05 -0.74 -1.77", "As 1.10 -0.78 1.93", "Ga -1.08 3.20 -1.88", "Ga -3.39 -0.05 -1.88", "Ga 0.07 -0.05 -3.90", "Ga -3.43 -0.05 1.89", "Ga -1.10 3.24 1.90", "Ga 3.35 -0.05 -2.03", "Ga 1.16 -3.15 -2.03", "Ga -2.34 -3.15 -0.01", "Ga 2.19 3.25 -0.01", "Ga 1.13 -3.22 1.96", "Ga 3.42 0.01 1.96", "Ga -0.01 0.00 3.96"]}}, "run_times": ["r²SCAN relaxation of the host alone in the dipole's cell, with a search for lower electronic states, in our DFT code (576 atoms): 45 s on one H200.", "a search of a defect's sites and shapes, with the learned potential PET-MAD, 2 runs (576 atoms): 206 to 278 s each on 16 vCPUs (AMD EPYC).", "r²SCAN relaxation of the defect in the dipole's cell, with a search for lower electronic states, in our DFT code, 36 runs (575 atoms): 48 to 144 s each on one H100.", "relaxations with a learned potential, and not DFT, 23 runs (575 atoms): 4 to 16 s each on one shared H100.", "HSE06 single point of the defect in the dipole's cell, with a search for lower electronic states, in our DFT code, 4 runs (575 atoms): 100 to 113 s each on one H100.", "HSE06 single point of the host alone in the dipole's cell, with a search for lower electronic states, in our DFT code (576 atoms): 92 s on one H200.", "r²SCAN relaxation of carriers that the clean core traps, in the dipole's cell, with a search for lower electronic states, in our DFT code, 5 runs (576 atoms): 67 to 129 s each on one H100.", "r²SCAN relaxation of carriers that the clean core traps, in the dipole's cell, with a search for lower electronic states, in our DFT code (576 atoms): 73 s on one H200.", "dielectric-dependent r²SCAN hybrid single point of the defect in the dipole's cell, with a search for lower electronic states, in our DFT code (575 atoms): 128 s on one H100.", "dielectric-dependent r²SCAN hybrid single point of the host alone in the dipole's cell, with a search for lower electronic states, in our DFT code (576 atoms): 111 s on one H200.", "r²SCAN relaxation of the host alone in the perfect supercell, with a search for lower electronic states, in our DFT code (576 atoms): 41 s on one H100.", "r²SCAN relaxation of the defect in the perfect supercell, with a search for lower electronic states, in our DFT code, 22 runs (575 atoms): 47 to 569 s each on one H100.", "HSE06 single point of the defect in the perfect supercell, with a search for lower electronic states, in our DFT code, 6 runs (575 atoms): 97 to 391 s each on one H100.", "HSE06 single point of the host alone in the perfect supercell, with a search for lower electronic states, in our DFT code (576 atoms): 87 s on one H200.", "dielectric-dependent r²SCAN hybrid single point of the defect in the perfect supercell, with a search for lower electronic states, in our DFT code (575 atoms): 150 s on one H100.", "dielectric-dependent r²SCAN hybrid single point of the host alone in the perfect supercell, with a search for lower electronic states, in our DFT code (576 atoms): 114 s on one H200."]}